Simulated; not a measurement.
{"formula": "Ag4CdSi2S7", "space_group": "Cc", "property": "point defect", "of": {"defect": "Co on Cd's site"}, "method": {"name": "HSE06 supercell at one k-point, with the atoms held where r²SCAN left them after a search in PBEsol, and corrected for its size", "program": "VASP 6.6.1, with our DFT code for the band gap and the permittivities, and pydefect 0.10.1 for the correction", "known_error": "Twelve levels of V to Ni in five semiconductors, none an oxide or halide, lay 0.2 eV too near the valence band on average and up to 0.75."}, "notes": ["Charges from +3 to −3 were calculated, in a supercell of 84 atoms whose images lie 10.6 Å apart. There, at one mean-value k-point, away from Γ, VASP relaxed 39 defect structures with PBEsol, and then, with r²SCAN, the best at each charge that the defect held. A relaxation stops, often at its first step in the second functional, once it is predicted to gain under 4 meV more in the first or 8 meV in the second, and that gain is counted. One that runs out of steps may have up to 50 meV left. The size correction (after Kumagai and Oba) uses a static permittivity of 9.4 to 9.5 by axis.", "VASP then ran HSE06 on four of the defect's structures and on the perfect cell, with the atoms held. Those are the states that were stable in r²SCAN or might become so, with any other spin that lay lowest in PBEsol but that neither of the two could hold, and the hybrid hasn't tested any other charge. The valence-band top is the perfect cell's highest level, moved by r²SCAN's step from its k-point to the true top, and the gap of 2.4 eV is HSE06's by our DFT code.", "Where Co has a partly filled d or f shell, its levels are less sure, since its structures and spins come from semilocal functionals, and a hybrid too can misplace such a shell.", "Only the nearest neighbours are listed, so longer bonds may be left out.", "The remaining notes are on the crystal's structure and ground state.", "r²SCAN puts Cu's and Ag's filled d levels too high, so such a compound's gap is typically 0.6 to 1.1 eV too narrow, and can close."], "values": {"host_band_gap_eV": 2.38, "stable_charges": [0, -1], "transition_levels": [{"charges": "0/-1", "above_valence_band_eV": 2.05, "below_conduction_band_eV": 0.33}]}, "structure": {"cell": {"a": 17.219, "b": 6.712, "c": 10.566, "beta": 93.35}, "sites": [["Ag", "4a", 0, 0.1034, 0], ["Ag", "4a", 0.0675, 0.2875, 0.3618], ["Ag", "4a", 0.219, 0.3033, 0.077], ["Ag", "4a", 0.2705, 0.1688, 0.46], ["Cd", "4a", 0.426, 0.1659, 0.1719], ["Si", "4a", 0.1362, 0.1856, 0.7157], ["Si", "4a", 0.3457, 0.3276, 0.7883], ["S", "4a", 0.0475, 0.3237, 0.8185], ["S", "4a", 0.1088, 0.1121, 0.1717], ["S", "4a", 0.1591, 0.3472, 0.5535], ["S", "4a", 0.2416, 0.1769, 0.8528], ["S", "4a", 0.3173, 0.3661, 0.2633], ["S", "4a", 0.3861, 0.1952, 0.6218], ["S", "4a", 0.4312, 0.2795, 0.9381]], "relaxed_in": "r²SCAN", "starting_structure": "a guess, made by putting other elements into another crystal's structure, and relaxing or resizing it with learned potentials"}, "ground_state": {"method": "r²SCAN", "program": "our DFT code", "energy_above_hull_meV_per_atom": 5, "magnetic_order": "none"}, "notes_on_the_results": {"notes": ["As the Fermi level rises through the gap, the defect's charge goes from 0 to −1. (0/−1) lies 2.05 eV above the valence-band top and 0.33 eV below the conduction-band bottom. No positive state was found to be stable in the gap.", "Counting from the valence-band top, the study from r²SCAN's energies, in the same gap, has (0/−1) at 1.85 eV.", "At a charge of 0, with three unpaired electrons and 92% of the atoms' spin on one Co, it has 4 S at 2.30 to 2.36 Å, where Cd had 4 S at 2.53 to 2.59 Å. At a charge of −1, with two unpaired electrons and 97% of the atoms' spin on one Co, it has 4 S at 2.30 to 2.37 Å, where Cd had 4 S at 2.53 to 2.59 Å.", "In HSE06 some of the charge is in a band at a charge of +3 and +1, so those are left out."]}, "run_times": {"this_property": ["Our DFT code, r²SCAN single point (28 atoms, 24 k-points): 44 s on 4 vCPUs (AMD EPYC).", "Our DFT code, HSE06 single point with band energies (28 atoms, 30 k-points, bands at 2 k-points): 7.4 min on 32 vCPUs (AMD EPYC).", "Our DFT code, r²SCAN single point with band energies (28 atoms, 36 k-points, bands at 4 k-points): 16 s on 16 vCPUs (AMD EPYC).", "Our DFT code, r²SCAN DFPT Γ-point phonons, permittivity and Born charges with their ground state (28 atoms, 24 k-points, further k-points of its own for the field's response): 5.5 min on 16 vCPUs (AMD EPYC).", "pydefect, finite-size charge corrections, 43 runs: 2 to 4 s each on 4 vCPUs, summing to 98 s.", "Its runs, timed or not, include those on the perfect crystal, and the semilocal search for the defect's structures."]}}